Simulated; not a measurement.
{"formula": "Nd4Bi3", "space_group": "I-43d", "property": "magnetic ground state among collinear orders", "method": {"name": "r²SCAN+rVV10", "program": "our DFT code", "known_error": "On metals with no moment on V to Ni or in an f shell in our tests, it told rightly whether a magnet has a net moment or is an antiferromagnet in 4 of 7, gave moments to 7 of 18 that have no magnetic order, and made weak magnets' moments several times too large. Its competing phases and elements may have used one too. Put on one zero, their energies agreed within 0.13 meV per atom in nine of ten, but about one magnetic run in fifty ended in another state."}, "notes": ["The moments are spins alone, and a site's is that within a sphere whose radius is about 0.4 of its atom's shortest bond.", "The values with spin–orbit coupling rest on a further run, with no atom moved and the spins started along c. All the others leave it out. That run, and the one without it on the same k-points, are VASP's in r²SCAN, since our DFT code can't add it with our PAW files that hold 4f electrons in the core. VASP's hold them there too.", "Nd is calculated as trivalent, with its 4f electrons held in the core, so their moment and levels are left out. Its PAW file is pslibrary's, regenerated with an added f projector that was set by agreement with VASP.", "The ground state's values with spin–orbit coupling are our DFT code's without it, plus the changes that VASP finds in r²SCAN, since our DFT code can't add it with our PAW files that hold 4f electrons in the core."], "caution": "Some of these results are doubtful; see the notes after them.", "values": {"magnetic_order_without_4f_moments": "ferromagnetic", "kind_of_order_is_decided_in_this_method": true, "net_moment_without_4f_moments_μB_per_formula_unit": 2.42, "magnetisation_without_4f_moments_T": 0.13, "site_moments_without_4f_moments_μB": {"Nd": 0.28, "Bi": -0.03}, "spin_polarisation_at_fermi_level_percent_without_4f_moments": -18, "with_spin_orbit": {"sizes_of_spin_moments_without_4f_moments_μB": {"Nd": 0.27}, "net_spin_moment_without_4f_moments_μB_per_formula_unit": 2.33}, "without_it_on_the_same_k_points": {"sizes_of_spin_moments_without_4f_moments_μB": {"Nd": 0.27}, "net_spin_moment_without_4f_moments_μB_per_formula_unit": 2.39}, "list_of_orders": [{"order": "parallel spins", "energy_meV_per_magnetic_atom": 0}, {"order": "no moments", "energy_meV_per_magnetic_atom": 8.4}]}, "structure": {"cell": {"a": 9.638}, "sites": [["Nd", "16c", 0.0712, 0.0712, 0.0712], ["Bi", "12a", 0.375, 0, 0.25]], "relaxed_in": "r²SCAN+rVV10", "starting_structure": "a calculated one from the Materials Project"}, "ground_state": {"method": "r²SCAN+rVV10", "program": "our DFT code", "energy_above_hull_meV_per_atom": 26}, "notes_on_the_results": {"notes": ["By their coarse meshes of k-points, the list's energies can be several meV off.", "Its only moments lie outside the 4f shells of Nd. The real crystal's order would be set by the 4f moments, which are left out.", "The polarisation is averaged over about 0.1 eV, and is negative since it favours the minority spin.", "DFT often gives a metal weak moments, outside its 4f shells, that the real one lacks, so this one's may not be real.", "This is the lowest state found from seven collinear starts. The list's distances and energies, per Nd, are from rougher runs with fewer k-points, on the structure relaxed from parallel spins. With the two compared states relaxed and with the full k-points, the best other state lies 8.0 meV per Nd higher.", "It isn't a half-metal: the minority spin has a gap of 0.40 eV, but the Fermi level lies 0.26 eV above it."]}}